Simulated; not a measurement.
{"formula": "AgGaS2", "space_group": "I-42d", "property": "the phonon spectrum, its stability, and the vibrational entropy and zero-point energy", "method": {"name": "harmonic phonons, starting from the crystal as relaxed in r²SCAN", "program": "dft", "settings": {"functional": "PBEsol"}, "run_in": "PBEsol", "as_run": ["The crystal was first relaxed again in that method, from 21.52 to 20.96 Å³ per atom.", "The LO–TO splitting is from Born charges and ε∞ found by perturbation theory with PBEsol."], "by_quantity": ["standard entropy: PBEsol, harmonic, at 298 K, on the crystal relaxed again in that", "heat capacity: PBEsol, harmonic, at constant volume, at 298 K, on the crystal relaxed again in that", "highest phonon at Γ without LO–TO splitting: PBEsol, harmonic, on the crystal relaxed again in that"], "in_general": "Force constants come from frozen waves, after relaxing the crystal again if the functional is another, and the LO–TO splitting from Born charges. Anharmonicity is left out, so a structure that heat keeps stable can have imaginary modes. Soft modes depend strongly on the cell, and therefore on the functional. Nine in ten simple crystals' entropies lie within 6% of measured ones (76 tests; CRC Handbook; Robie and Hemingway, 1995). The DFT code gives the forces and Born charges. Our own scripts find the force constants and frequencies at the calculated wavevectors. phonopy interpolates between them, and the scripts sum over its modes."}, "notes": ["Harmonic phonons with PBEsol, by frozen waves at 4 distinct wavevectors, interpolated by phonopy from a superlattice that is at least 11 Å across. The crystal was first relaxed again in that method, from 21.52 to 20.96 Å³ per atom. The LO–TO splitting is from Born charges and ε∞ found by perturbation theory with PBEsol.", "Dispersion: every mode's frequency in cm⁻¹ along three lines from Γ, in the reciprocal axes of the conventional cell, up to the wave that doubles the primitive cell. A point with * is interpolated. At ζ = 0 the modes have the field of a long wave along that line."], "structure": {"cell": {"a": 5.758, "c": 10.384}, "sites": [["Ag", "4a", 0, 0, 0], ["Ga", "4b", 0, 0, 0.5], ["S", "8d", 0.2894, 0.25, 0.125]], "relaxed_in": "r²SCAN", "starting_structure": "a measured one from the Crystallography Open Database"}, "values": {"has_no_imaginary_phonon_by_PBEsol": true, "lowest_optical_phonon_at_Γ_(negative_if_imaginary)_by_PBEsol_in_cm⁻¹": 35, "highest_phonon_at_Γ_without_the_LO_shift_by_PBEsol_in_cm⁻¹": 351, "lowest_phonon_among_the_waves_that_double_the_cell_(negative_if_imaginary)_by_PBEsol_in_cm⁻¹": 37, "most_imaginary_phonon_(negative_or_0_if_there_is_none)_by_PBEsol_in_cm⁻¹": 0, "top_of_the_phonon_spectrum_by_PBEsol_in_cm⁻¹": 381, "mean_phonon_frequency_by_PBEsol_in_cm⁻¹": 195, "ratio_of_the_lowest_phonon_gap's_upper_edge_to_its_lower_(1_if_there_is_no_gap)_by_PBEsol": 1.14, "zero-point_energy_by_PBEsol_in_meV_per_atom": 36.3, "vibrational_entropy_at_298_K_by_PBEsol_in_J/(K·mol_of_atoms)": 34.0, "harmonic_heat_capacity_at_298_K_by_PBEsol_in_J/(K·mol_of_atoms)": 22.7}, "notes_on_the_results": {"notes": ["Structure in PBEsol: {\"group\": \"I-42d\", \"cell\": {\"a\": 5.652, \"c\": 10.496}, \"sites\": [[\"Ag\", \"4a\", 0, 0, 0], [\"Ga\", \"4b\", 0, 0, 0.5], [\"S\", \"8d\", 0.2817, 0.25, 0.125]]} Neighbours: Ag has 4 S at 2.50 Å [AgS₄ tetrahedron, angles 106 to 117°]. Ga has 4 S at 2.29 Å [GaS₄ tetrahedron]. S has 2 Ga at 2.29 Å and 2 Ag at 2.50 Å. The shortest Ag–Ag distance is 3.86 Å, Ag–Ga 3.86 Å and Ga–Ga 3.86 Å.", "Stability: no mode is imaginary at the wavevectors that were calculated, and the interpolation finds none between them, though it can miss a weak instability to a uniform strain.", "At Γ the optical modes are at 35 (×2), 62, 66, 97 (×2), 155 (×2), 185, 215, 233 (×2), 255, 291, 313 (×2), 328, 343, 351 and 351 (×2) cm⁻¹. That is without the field of a longitudinal wave, with which the highest is 381 cm⁻¹. No mode elsewhere is higher.", "On the zone's boundary, where a wave doubles the cell, the lowest mode at each point is 37 cm⁻¹ at q = (0, 0, 1), 37 cm⁻¹ at q = (1/2, 0, 1/2) and 40 cm⁻¹ at q = (1/2, 1/2, 0). The softest has 84% of its kinetic energy on Ag and 15% on S, and moves the atoms mostly perpendicular to c. Ag moves furthest. Here q is in the reciprocal axes of the conventional cell.", "Branches, with each element's share of their kinetic energy: 12 from 0 to 185 cm⁻¹ (47% Ag, 36% Ga, 17% S); 4 from 211 to 255 cm⁻¹ (88% S); 8 from 288 to 381 cm⁻¹ (80% S, 19% Ga). The widest gap between them spans 33 cm⁻¹. The lowest gap runs from 185 to 211 cm⁻¹, and the frequency of its upper edge is 1.14 times that of its lower edge.", "The mean frequency is 195 cm⁻¹. By element it is 75 for Ag, 175 for Ga and 265 for S. At 298 K the root-mean-square displacement along one axis, averaged over all directions, is 0.159 Å for Ag, 0.105 Å for Ga and 0.112 Å for S.", "The zero-point energy is 36.3 meV per atom, and the vibrational free energy, with it, is −20 meV per atom at 298 K, −155 at 600 K and −393 at 1000 K. At 298 K the entropy is 34.0 and the heat capacity at constant volume 22.7 J/(K·mol of atoms), which is 91% of 3R. These leave out anharmonicity and thermal expansion.", "Along (ζ, 0, 0), ζ = 0: 0 (×3), 35, 35, 62, 66, 97, 98, 155, 156, 185, 215, 233, 238, 255, 291, 313, 328, 333, 343, 351 (×2), 368; ζ = 1/4*: 27, 34, 39, 44, 58, 67, 72, 96, 97, 151, 156, 180, 215, 236, 238, 251, 289, 312, 327, 336, 343, 351, 354, 365; ζ = 1/2*: 41, 46, 47, 55, 67, 74, 82, 97, 116, 142, 156, 171, 212, 237, 239, 246, 289, 310, 327, 339, 343, 353, 357, 360; ζ = 3/4*: 40, 45, 53, 55, 59, 63, 85, 92, 134, 136, 160, 165, 217, 232, 237, 246, 298, 309, 327, 335, 345, 349, 362, 362; ζ = 1: 37 (×2), 54 (×2), 56 (×2), 84 (×2), 135 (×2), 163 (×2), 229 (×2), 238 (×2), 308 (×2), 327 (×2), 346 (×2), 365 (×2).", "Along (ζ, ζ, 0), ζ = 0: as above; ζ = 1/8*: 22, 22, 37, 40, 46, 64, 69, 96, 97, 153, 156, 182, 216, 234, 239, 253, 290, 312, 328, 333, 344, 350, 352, 368; ζ = 1/4*: 33, 37, 43 (×2), 66, 70, 81, 95, 99, 148, 157, 177, 217, 235, 241, 247, 289, 309, 328, 334, 347, 348, 353, 365; ζ = 3/8*: 40, 42, 43, 45, 60, 63, 87, 91, 120, 141, 162, 174, 219, 232, 242, 242, 293, 306, 328, 333, 345, 350, 352, 361; ζ = 1/2: 40 (×2), 48 (×2), 53 (×2), 89 (×2), 134 (×2), 170 (×2), 224 (×2), 242 (×2), 300 (×2), 330 (×2), 347 (×2), 356 (×2).", "Along (0, 0, ζ), ζ = 0: 0 (×3), 35 (×2), 62, 66, 97 (×2), 155 (×2), 185, 233 (×2), 234, 255, 291, 313 (×2), 328, 343, 351 (×2), 381; ζ = 1/4*: 15 (×2), 33, 37 (×2), 62, 68, 96 (×2), 157 (×2), 181, 233 (×2), 234, 254, 292, 315 (×2), 325, 347, 351 (×2), 379; ζ = 1/2*: 28 (×2), 42 (×2), 51, 59, 84, 92 (×2), 160 (×2), 171, 231 (×2), 233, 249, 296, 319, 320 (×2), 349 (×2), 353, 376; ζ = 3/4*: 35 (×2), 51 (×2), 53, 57, 87 (×2), 110, 156, 162 (×2), 230 (×2), 234, 243, 302, 314, 325 (×2), 347 (×2), 359, 371; ζ = 1: 37 (×2), 54 (×2), 56 (×2), 84 (×2), 135 (×2), 163 (×2), 229 (×2), 238 (×2), 308 (×2), 327 (×2), 346 (×2), 365 (×2)."]}, "run_times": {"this_calculation": ["PBEsol single point, 4 runs (8 atoms): from 7 s (75 k-points) to 15 s (256 k-points) on 4 vCPUs (Intel Xeon), summing to 42 s.", "PBEsol single point, 31 runs: from 9 s (8 atoms, 8×8×8 k-mesh) to 98 s (16 atoms, 256 k-points) on 16 vCPUs (Intel Xeon), summing to 23 min.", "PBEsol relaxation (8 atoms, 5×5×5 k-mesh, 6 steps): 31 s on 4 vCPUs (Intel Xeon).", "PBEsol single point with band energies, 2 runs (8 atoms, 147 k-points): 11 s (bands at 3 k-points) and 32 s (bands at 90 k-points) on 4 vCPUs (Intel Xeon).", "PBEsol DFPT permittivity and Born charges with their ground state (8 atoms, 147 k-points, 3,264-point k-mesh for the field's response in a reduced basis): 2.4 min on 32 vCPUs (Intel Xeon).", "phonopy, phonon spectrum and thermal properties from given force constants (8 atoms): 3 s on 4 vCPUs (Intel Xeon).", "phonopy, phonon dispersion from given force constants (8 atoms): 1 s on 4 vCPUs (Intel Xeon).", "Together these used 7.5 vCPU-hours."]}}